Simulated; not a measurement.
{"formula": "Sc6Rh5Pd", "space_group": "Immm", "property": "plasma frequency and Fermi velocity", "method": {"name": "r²SCAN", "program": "The DFT code and BoltzTraP2 26.3.1", "known_error": "In our tests on 28 metals, its plasma frequencies missed the measured ones by 13% in the median and were mostly too high, most of all in the magnets Fe and FeSn, at 1.7 and 2.6 times the measured."}, "notes": ["BoltzTraP2 interpolated the bands from 1178 irreducible k-points. The sums over the Fermi surface are at 300 K, without spin–orbit coupling. The plasma frequency is Drude's, unscreened. All electrons are taken to have one mean free path λ, which isn't calculated. Correlations that make electrons heavier are left out."], "values": {"plasma_frequency_eV": 4.56, "rms_fermi_velocity_1e5_m_per_s": 5.27, "resistivity_times_mean_free_path_1e-16_ohm_m2": 13.5, "lowest_plasma_frequency_eV": 3.69, "highest_plasma_frequency_eV": 4.94, "resistivity_times_mean_free_path_along_best_axis_1e-16_ohm_m2": 11.9, "resistivity_times_mean_free_path_along_worst_axis_1e-16_ohm_m2": 18.0}, "structure": {"cell": {"a": 4.567, "b": 6.431, "c": 13.693}, "sites": [["Sc", "4g", 0, 0.2461, 0], ["Sc", "8l", 0, 0.2519, 0.3317], ["Rh", "2b", 0, 0.5, 0.5], ["Rh", "4i", 0, 0, 0.1661], ["Rh", "4j", 0.5, 0, 0.3335], ["Pd", "2c", 0.5, 0.5, 0]], "relaxed_in": "r²SCAN", "starting_structure": "a calculated one from the Alexandria database"}, "ground_state": {"method": "r²SCAN", "program": "dft", "energy_above_hull_meV_per_atom": 10, "magnetic_order": "none"}, "notes_on_the_results": {"notes": ["The plasma frequency is 4.94 eV along a, 4.94 along c and 3.69 along b, with a root mean square of 4.56. On their own k-mesh, these sums have 0.48 states per eV and atom at the Fermi level.", "The resistivity times λ is 11.9 × 10⁻¹⁶ Ω m² along a, 12.2 along c and 18.0 along b, with a harmonic mean of 13.5."]}, "run_times": {"this_property": ["r²SCAN single point with band energies, 8 runs (12 atoms, 240 k-points): from 10 s (bands at 77 k-points) to 26 s (bands at 320 k-points) on 16 vCPUs (AMD EPYC), summing to 2.6 min.", "BoltzTraP2, band interpolation and Boltzmann transport, 4 runs (12 atoms): from 5 s (7 bands, 77 irreducible k-points) to 13 s (9 bands, 1,178 irreducible k-points) on 4 vCPUs (AMD EPYC), summing to 30 s.", "Together these used 43 vCPU-minutes."]}}